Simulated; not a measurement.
{"material": "amorphous Ga₀.₉Zn₀.₁O₁.₄₅ on InGaAs₂", "family": "amorphous insulators on silicon, germanium and other cubic channels", "design": {"channel": "InGaAs2", "host": "Ga", "guest": "Zn", "share": 0.1, "nitrogen": 0}, "what": "one periodic stack of amorphous Ga₀.₉Zn₀.₁O₁.₄₅ and InGaAs₂(001), with two interfaces", "formula": "Ga88In24Zn7As40O115", "method": "A stack is periodic, with two abrupt interfaces on InGaAs₂(001), and has no native oxide, interlayer, hydrogen or fixed charge. Both of the channel's faces end in Ga and In. The insulator has just enough extra anions to take the electrons of the faces' cut bonds. The channel is an unstrained, ordered cell of eight atoms, and not a random alloy. The insulator was melted and quenched between the faces by the learned potential PET-MAD, with every mass set to 25 u, under restraints that keep the channel whole, its back bonds free of anions, the anions apart and the film unpolarised. Then r²SCAN relaxed it for up to about eight steps at one k-point, with the channel's inner planes held, and lined up the two sides by the potentials at their atoms. The insulator's edges are medians over 6 cells of the glass alone, which PET-MAD quenched and r²SCAN relaxed. They are from PBE0 with 1/ε∞ of exact exchange, in one snapshot of PET-MAD's zero-point and 300 K vibrations. The channel's edges are HSE06's at r²SCAN's lattice, with the valence edge raised as spin–orbit coupling raises r²SCAN's. The code is our DFT code, but for the channel's lattice and spin–orbit shift and the glass's ε∞, which are VASP's.", "check_against_measurements": {"summary": "This method failed its check, against internal photoemission from one group on 12 channels and photoemission from seven groups on silicon. Between channels, a change in the insulator's conduction edge over the channel's valence edge was 0.68 eV off (root mean square), where 0.5 was allowed and predicting no change gives 0.70. A change of insulator was 0.69 eV off for electrons, against 0.64, and 0.87 for holes, against 0.92. Without silica, both were about twice as far off as predicting no change. Against internal photoemission, the conduction edges of insulators other than silica lay 0.5 eV too low on silicon, on average, and 0.5 eV too high on germanium. Barriers for holes were 0.7 eV too high on average, and Al₂O₃'s and HfO₂'s on silicon 0.9 to 2.3 eV too high. Nine of the alloy channels weren't compared, SiGe among them. The channel's gap, which the barrier for electrons subtracts, is unchecked, as are the density, the permittivity and the bonds.", "properties": {}}, "caveats": ["The potential feels no long-range field, and it sets where the ions near the interface end up, and so the interface's dipole. Melting eight pairs again in r²SCAN moved their mean barriers by up to 0.7 eV, and the standard errors leave that out.", "A stack has a gap if r²SCAN gives it over 0.3 eV at its one k-point. The others are averaged in, and the mean is unsound if they are the majority.", "By our own rule, a cell is partly crystallised if its cations' strongest Bragg peak is over half a perfect crystal's. Glassy ones have 0.15 to 0.4 of it, and some lie between.", "The hybrid's gaps of these glasses can miss those of real films by about 2 eV either way. Silica's is 9.9 eV against a measured 8.9 (Afanas'ev and Stesmans, 2000)."], "this_stack": {"electron_barrier_ev": 0.723, "hole_barrier_ev": 3.294, "r2scan_gap_at_one_k_point_ev": 1.001}, "mean_of_all_stacks": {"electron_barrier_ev": 0.676, "hole_barrier_ev": 3.341, "percent_with_a_gap": 100.0}, "partly_crystallised": false, "strongest_bragg_peak_of_the_cations": 0.178, "mean_atom_of_the_channel_faces": {"bonds_to_insulator_anions": 2.125, "bonds_to_insulator_cations": 0.188, "bonds_along_the_face": 0.0, "share_with_under_four_bonds": 0.0}, "largest_force_left_ev_angstrom": 0.053, "quench_ps": 14.4, "structure_from_learned_potential": {"lattice_angstrom": [[11.782, 0.0, 0.0], [0.0, 11.782, 0.0], [0.0, 0.0, 33.887]], "sites_fractional": [["Ga", 0.0386, 0.0204, 0.4362], ["In", 0.2484, 0.2412, 0.4432], ["Ga", 0.0166, 0.516, 0.4431], ["In", 0.3167, 0.8008, 0.4391], ["Ga", 0.4944, 0.0327, 0.4313], ["In", 0.8055, 0.2956, 0.4419], ["Ga", 0.5057, 0.4987, 0.4231], ["In", 0.7329, 0.7145, 0.4252], ["As", 0.1198, 0.3762, 0.3962], ["As", 0.3743, 0.1397, 0.3884], ["As", 0.1295, 0.8701, 0.3964], ["As", 0.391, 0.6426, 0.389], ["As", 0.6319, 0.3628, 0.3914], ["As", 0.9029, 0.1378, 0.3954], ["As", 0.6196, 0.8838, 0.3924], ["As", 0.8963, 0.6162, 0.3887], ["Ga", 0.009, 0.2579, 0.3489], ["In", 0.2475, 0.9991, 0.348], ["Ga", 0.005, 0.7518, 0.3486], ["In", 0.2499, 0.5028, 0.3506], ["Ga", 0.5053, 0.251, 0.3474], ["In", 0.7602, 0.0084, 0.3505], ["Ga", 0.508, 0.7601, 0.3465], ["In", 0.751, 0.4984, 0.3468], ["As", 0.1151, 0.125, 0.3042], ["As", 0.385, 0.375, 0.3042], ["As", 0.1151, 0.625, 0.3042], ["As", 0.385, 0.875, 0.3042], ["As", 0.6151, 0.125, 0.3042], ["As", 0.885, 0.375, 0.3042], ["As", 0.6151, 0.625, 0.3042], ["As", 0.885, 0.875, 0.3042], ["Ga", 0.0, 0.0, 0.2608], ["In", 0.25, 0.25, 0.2608], ["Ga", 0.0, 0.5, 0.2608], ["In", 0.25, 0.75, 0.2608], ["Ga", 0.5, 0.0, 0.2608], ["In", 0.75, 0.25, 0.2608], ["Ga", 0.5, 0.5, 0.2608], ["In", 0.75, 0.75, 0.2608], ["As", 0.1151, 0.375, 0.2173], ["As", 0.385, 0.125, 0.2173], ["As", 0.1151, 0.875, 0.2173], ["As", 0.385, 0.625, 0.2173], ["As", 0.6151, 0.375, 0.2173], ["As", 0.885, 0.125, 0.2173], ["As", 0.6151, 0.875, 0.2173], ["As", 0.885, 0.625, 0.2173], ["Ga", 0.0, 0.25, 0.1738], ["In", 0.25, 0.0, 0.1738], ["Ga", 0.0, 0.75, 0.1738], ["In", 0.25, 0.5, 0.1738], ["Ga", 0.5, 0.25, 0.1738], ["In", 0.75, 0.0, 0.1738], ["Ga", 0.5, 0.75, 0.1738], ["In", 0.75, 0.5, 0.1738], ["As", 0.1151, 0.125, 0.1304], ["As", 0.385, 0.375, 0.1304], ["As", 0.1151, 0.625, 0.1304], ["As", 0.385, 0.875, 0.1304], ["As", 0.6151, 0.125, 0.1304], ["As", 0.885, 0.375, 0.1304], ["As", 0.6151, 0.625, 0.1304], ["As", 0.885, 0.875, 0.1304], ["Ga", 0.9995, 0.9975, 0.0858], ["In", 0.2549, 0.246, 0.0861], ["Ga", 0.0022, 0.4968, 0.0875], ["In", 0.2415, 0.7575, 0.0865], ["Ga", 0.4977, 0.0042, 0.0873], ["In", 0.7435, 0.2558, 0.0857], ["Ga", 0.4986, 0.4995, 0.0869], ["In", 0.7504, 0.7526, 0.0852], ["As", 0.1212, 0.375, 0.0447], ["As", 0.3835, 0.1179, 0.0392], ["As", 0.117, 0.8801, 0.0387], ["As", 0.3735, 0.6208, 0.0466], ["As", 0.6063, 0.3771, 0.0394], ["As", 0.8801, 0.1266, 0.046], ["As", 0.6191, 0.8936, 0.0439], ["As", 0.8914, 0.6222, 0.0446], ["Ga", 0.0067, 0.2441, 0.0055], ["In", 0.2345, 0.0221, 0.989], ["Ga", 0.0193, 0.7302, 0.9992], ["In", 0.2403, 0.5078, 0.9985], ["Ga", 0.5051, 0.2351, 0.9957], ["In", 0.7502, 0.0191, 0.995], ["Ga", 0.5017, 0.7478, 0.0139], ["In", 0.7382, 0.5217, 0.0023], ["O", 0.9488, 0.7186, 0.9505], ["Ga", 0.6203, 0.6913, 0.9447], ["Ga", 0.9486, 0.2886, 0.9137], ["O", 0.4309, 0.9195, 0.462], ["O", 0.9824, 0.0314, 0.6585], ["O", 0.2321, 0.5852, 0.6957], ["O", 0.2651, 0.761, 0.4973], ["Ga", 0.3861, 0.7105, 0.5308], ["O", 0.1324, 0.1667, 0.7934], ["Ga", 0.294, 0.4653, 0.4884], ["Ga", 0.8914, 0.6955, 0.512], ["O", 0.6763, 0.2513, 0.8213], ["O", 0.7757, 0.8299, 0.804], ["O", 0.0871, 0.7789, 0.8385], ["O", 0.9405, 0.8287, 0.6148], ["Ga", 0.3466, 0.3711, 0.9156], ["Ga", 0.9731, 0.7661, 0.6635], ["Ga", 0.7597, 0.36, 0.8482], ["O", 0.4025, 0.4283, 0.4534], ["O", 0.9817, 0.4335, 0.74], ["O", 0.5941, 0.2221, 0.7193], ["O", 0.5831, 0.5959, 0.6616], ["O", 0.3487, 0.8159, 0.7068], ["O", 0.7449, 0.01, 0.6928], ["O", 0.7893, 0.2802, 0.8956], ["O", 0.4803, 0.9025, 0.8857], ["O", 0.857, 0.8226, 0.5469], ["O", 0.0527, 0.7136, 0.5404], ["Ga", 0.7643, 0.7147, 0.7681], ["O", 0.5521, 0.088, 0.6568], ["O", 0.868, 0.0709, 0.562], ["O", 0.3064, 0.7375, 0.823], ["Ga", 0.2204, 0.7293, 0.709], ["Ga", 0.6048, 0.2247, 0.6352], ["O", 0.9991, 0.6144, 0.6687], ["Ga", 0.6381, 0.1241, 0.5038], ["O", 0.071, 0.4158, 0.6569], ["Ga", 0.1817, 0.8647, 0.8041], ["Ga", 0.7253, 0.0726, 0.5839], ["O", 0.3286, 0.5601, 0.5313], ["O", 0.8485, 0.6987, 0.8798], ["O", 0.5023, 0.9545, 0.7242], ["O", 0.3511, 0.2271, 0.7481], ["O", 0.2186, 0.034, 0.7148], ["Ga", 0.7726, 0.1778, 0.7818], ["O", 0.674, 0.7882, 0.7298], ["O", 0.4863, 0.679, 0.748], ["Ga", 0.738, 0.5908, 0.6579], ["O", 0.6429, 0.3627, 0.6614], ["Ga", 0.3964, 0.1479, 0.9069], ["O", 0.0997, 0.2339, 0.7082], ["O", 0.4777, 0.7792, 0.9608], ["Ga", 0.3563, 0.3036, 0.6255], ["O", 0.1194, 0.8194, 0.678], ["Zn", 0.8402, 0.9571, 0.5108], ["Ga", 0.396, 0.9573, 0.8315], ["O", 0.8878, 0.4351, 0.8234], ["O", 0.2131, 0.1442, 0.5545], ["Ga", 0.9474, 0.4374, 0.5283], ["Ga", 0.7784, 0.8049, 0.5992], ["Ga", 0.6066, 0.0677, 0.7117], ["Zn", 0.5677, 0.8666, 0.4916], ["O", 0.7897, 0.7466, 0.6568], ["O", 0.092, 0.4365, 0.5433], ["O", 0.7945, 0.5092, 0.7023], ["O", 0.2837, 0.2432, 0.8879], ["O", 0.5104, 0.7178, 0.4977], ["O", 0.7354, 0.0493, 0.9161], ["Ga", 0.6316, 0.9365, 0.8959], ["O", 0.9629, 0.1268, 0.9076], ["O", 0.8849, 0.9393, 0.9646], ["Ga", 0.014, 0.4586, 0.8578], ["O", 0.5533, 0.1449, 0.4609], ["Zn", 0.9197, 0.793, 0.8393], ["O", 0.6914, 0.4909, 0.8648], ["O", 0.4529, 0.4144, 0.8809], ["O", 0.9145, 0.6665, 0.772], ["O", 0.0663, 0.9781, 0.5591], ["Zn", 0.8601, 0.3235, 0.6171], ["Ga", 0.0041, 0.03, 0.9479], ["O", 0.6822, 0.9694, 0.5023], ["Zn", 0.85, 0.1216, 0.6702], ["Ga", 0.1661, 0.2988, 0.5452], ["O", 0.1538, 0.7647, 0.7577], ["Ga", 0.8574, 0.4865, 0.7698], ["O", 0.9325, 0.4758, 0.9054], ["O", 0.9816, 0.9843, 0.4856], ["O", 0.1694, 0.9973, 0.6234], ["O", 0.3282, 0.0247, 0.9323], ["O", 0.0325, 0.9293, 0.786], ["Ga", 0.4546, 0.3049, 0.7202], ["Ga", 0.9987, 0.0793, 0.7909], ["O", 0.9191, 0.8334, 0.7119], ["Ga", 0.5117, 0.792, 0.7072], ["O", 0.5051, 0.5847, 0.8158], ["O", 0.7792, 0.1983, 0.4922], ["O", 0.4004, 0.3749, 0.6744], ["O", 0.6222, 0.1491, 0.5561], ["O", 0.9174, 0.4181, 0.4722], ["Ga", 0.1258, 0.9758, 0.6744], ["Ga", 0.5639, 0.5487, 0.7656], ["O", 0.6448, 0.1709, 0.9769], ["O", 0.9311, 0.313, 0.9659], ["O", 0.5549, 0.4223, 0.7372], ["O", 0.9034, 0.9122, 0.8801], ["Ga", 0.5222, 0.6865, 0.6137], ["O", 0.7983, 0.4917, 0.6199], ["O", 0.7172, 0.5678, 0.7771], ["O", 0.4169, 0.0131, 0.595], ["Ga", 0.4424, 0.7231, 0.7988], ["O", 0.121, 0.624, 0.9803], ["O", 0.75, 0.7168, 0.4872], ["O", 0.3086, 0.9446, 0.7837], ["Ga", 0.0121, 0.8367, 0.5666], ["O", 0.1937, 0.611, 0.6066], ["O", 0.2432, 0.9581, 0.8521], ["Ga", 0.9453, 0.4741, 0.6862], ["O", 0.435, 0.7623, 0.5774], ["O", 0.533, 0.8155, 0.6524], ["Zn", 0.1763, 0.2204, 0.8469], ["O", 0.2527, 0.3175, 0.4985], ["O", 0.4148, 0.2589, 0.9516], ["Ga", 0.8534, 0.0569, 0.8751], ["O", 0.43, 0.106, 0.8401], ["O", 0.5273, 0.6574, 0.8992], ["Ga", 0.6285, 0.6125, 0.4983], ["Ga", 0.6576, 0.9299, 0.799], ["Ga", 0.1014, 0.0738, 0.5153], ["O", 0.1691, 0.5445, 0.4673], ["O", 0.0305, 0.2139, 0.521], ["O", 0.9924, 0.6626, 0.4706], ["Ga", 0.8025, 0.5629, 0.8969], ["Ga", 0.6823, 0.1963, 0.925], ["O", 0.6971, 0.8233, 0.9269], ["O", 0.0162, 0.2198, 0.6132], ["O", 0.7205, 0.5653, 0.9423], ["Ga", 0.7404, 0.5383, 0.5716], ["O", 0.1227, 0.5619, 0.8744], ["Ga", 0.4237, 0.7727, 0.9103], ["O", 0.5141, 0.8627, 0.8075], ["O", 0.7873, 0.3301, 0.7576], ["O", 0.6278, 0.575, 0.4454], ["Ga", 0.3464, 0.9546, 0.7317], ["Ga", 0.2814, 0.0763, 0.5981], ["O", 0.1242, 0.9316, 0.9423], ["Ga", 0.5172, 0.4545, 0.6464], ["Ga", 0.5262, 0.9561, 0.6256], ["Ga", 0.5769, 0.1473, 0.8428], ["O", 0.5014, 0.3097, 0.6083], ["O", 0.8694, 0.5686, 0.5421], ["O", 0.0501, 0.3118, 0.8704], ["Ga", 0.1145, 0.2649, 0.6527], ["O", 0.9098, 0.1447, 0.7514], ["O", 0.6805, 0.6815, 0.592], ["Zn", 0.0522, 0.5884, 0.9299], ["O", 0.6266, 0.6621, 0.9993], ["O", 0.2694, 0.7659, 0.9037], ["O", 0.8708, 0.2927, 0.6817], ["Ga", 0.1352, 0.6709, 0.4978], ["O", 0.755, 0.1807, 0.6244], ["O", 0.4399, 0.5444, 0.6098], ["Ga", 0.209, 0.1766, 0.7425], ["O", 0.0885, 0.1269, 0.9811], ["O", 0.1634, 0.0894, 0.4636], ["O", 0.2557, 0.1957, 0.641], ["O", 0.6324, 0.5073, 0.5359], ["Ga", 0.0018, 0.7915, 0.7557], ["O", 0.5524, 0.1805, 0.8959], ["O", 0.2569, 0.4653, 0.9416], ["Ga", 0.2295, 0.9255, 0.9038], ["Ga", 0.771, 0.8602, 0.6954], ["Ga", 0.9558, 0.2789, 0.7281], ["Ga", 0.5364, 0.531, 0.8666], ["Ga", 0.8608, 0.8175, 0.922], ["Ga", 0.1985, 0.6903, 0.8598], ["Ga", 0.027, 0.064, 0.6046], ["Ga", 0.1472, 0.5579, 0.6526], ["O", 0.6652, 0.0097, 0.8473], ["Ga", 0.8802, 0.2073, 0.5337], ["O", 0.6826, 0.9334, 0.6043], ["O", 0.8544, 0.342, 0.559], ["O", 0.6702, 0.0608, 0.7693], ["O", 0.2662, 0.3703, 0.5878], ["Ga", 0.6976, 0.3589, 0.7123], ["O", 0.8767, 0.1173, 0.8248], ["Ga", 0.2992, 0.5242, 0.5838]]}, "structure_after_r2scan": {"lattice_angstrom": [[11.782, 0.0, 0.0], [0.0, 11.782, 0.0], [0.0, 0.0, 33.887]], "sites_fractional": [["Ga", 0.0307, 0.0159, 0.4349], ["In", 0.241, 0.2336, 0.4423], ["Ga", 0.0091, 0.5125, 0.4427], ["In", 0.3088, 0.7962, 0.4385], ["Ga", 0.4936, 0.0234, 0.4275], ["In", 0.799, 0.2899, 0.4416], ["Ga", 0.4994, 0.4963, 0.4217], ["In", 0.729, 0.7116, 0.4246], ["As", 0.1146, 0.3717, 0.3961], ["As", 0.3704, 0.1372, 0.3879], ["As", 0.1242, 0.8657, 0.396], ["As", 0.3855, 0.6408, 0.3883], ["As", 0.6274, 0.3584, 0.3917], ["As", 0.8989, 0.1365, 0.3947], ["As", 0.6184, 0.8795, 0.3907], ["As", 0.8935, 0.6154, 0.3883], ["Ga", 0.0067, 0.2556, 0.3483], ["In", 0.244, 0.9957, 0.348], ["Ga", 0.0022, 0.7502, 0.348], ["In", 0.2463, 0.4993, 0.3508], ["Ga", 0.5021, 0.2488, 0.3472], ["In", 0.7589, 0.0076, 0.3501], ["Ga", 0.505, 0.7565, 0.346], ["In", 0.7478, 0.4947, 0.3472], ["As", 0.1151, 0.125, 0.3042], ["As", 0.385, 0.375, 0.3042], ["As", 0.1151, 0.625, 0.3042], ["As", 0.385, 0.875, 0.3042], ["As", 0.6151, 0.125, 0.3042], ["As", 0.885, 0.375, 0.3042], ["As", 0.6151, 0.625, 0.3042], ["As", 0.885, 0.875, 0.3042], ["Ga", 0.0, 0.0, 0.2608], ["In", 0.25, 0.25, 0.2608], ["Ga", 0.0, 0.5, 0.2608], ["In", 0.25, 0.75, 0.2608], ["Ga", 0.5, 0.0, 0.2608], ["In", 0.75, 0.25, 0.2608], ["Ga", 0.5, 0.5, 0.2608], ["In", 0.75, 0.75, 0.2608], ["As", 0.1151, 0.375, 0.2173], ["As", 0.385, 0.125, 0.2173], ["As", 0.1151, 0.875, 0.2173], ["As", 0.385, 0.625, 0.2173], ["As", 0.6151, 0.375, 0.2173], ["As", 0.885, 0.125, 0.2173], ["As", 0.6151, 0.875, 0.2173], ["As", 0.885, 0.625, 0.2173], ["Ga", 0.0, 0.25, 0.1738], ["In", 0.25, 0.0, 0.1738], ["Ga", 0.0, 0.75, 0.1738], ["In", 0.25, 0.5, 0.1738], ["Ga", 0.5, 0.25, 0.1738], ["In", 0.75, 0.0, 0.1738], ["Ga", 0.5, 0.75, 0.1738], ["In", 0.75, 0.5, 0.1738], ["As", 0.1151, 0.125, 0.1304], ["As", 0.385, 0.375, 0.1304], ["As", 0.1151, 0.625, 0.1304], ["As", 0.385, 0.875, 0.1304], ["As", 0.6151, 0.125, 0.1304], ["As", 0.885, 0.375, 0.1304], ["As", 0.6151, 0.625, 0.1304], ["As", 0.885, 0.875, 0.1304], ["Ga", 0.9967, 0.9987, 0.0865], ["In", 0.2524, 0.2487, 0.0864], ["Ga", 0.0023, 0.4963, 0.0874], ["In", 0.2426, 0.7554, 0.087], ["Ga", 0.495, 0.0057, 0.0881], ["In", 0.7424, 0.2567, 0.0865], ["Ga", 0.4958, 0.501, 0.0871], ["In", 0.749, 0.7528, 0.0858], ["As", 0.1199, 0.3754, 0.0432], ["As", 0.3752, 0.1132, 0.0408], ["As", 0.1064, 0.8708, 0.0399], ["As", 0.3687, 0.6176, 0.0454], ["As", 0.6039, 0.3773, 0.0402], ["As", 0.8756, 0.1245, 0.0461], ["As", 0.6134, 0.8917, 0.0447], ["As", 0.8854, 0.6181, 0.0448], ["Ga", 0.0032, 0.2412, 0.0062], ["In", 0.2195, 0.0107, 0.9937], ["Ga", 0.0082, 0.723, 0.9985], ["In", 0.2337, 0.51, 0.9953], ["Ga", 0.4994, 0.2331, 0.0006], ["In", 0.7408, 0.015, 0.997], ["Ga", 0.4972, 0.7465, 0.014], ["In", 0.7313, 0.5223, 0.0014], ["O", 0.9274, 0.7117, 0.9515], ["Ga", 0.606, 0.686, 0.9438], ["Ga", 0.9333, 0.2804, 0.9155], ["O", 0.4251, 0.9149, 0.4593], ["O", 0.9567, 0.0224, 0.659], ["O", 0.2054, 0.5785, 0.6989], ["O", 0.2554, 0.7587, 0.4968], ["Ga", 0.3741, 0.7057, 0.5307], ["O", 0.1175, 0.1657, 0.7955], ["Ga", 0.2843, 0.4619, 0.4871], ["Ga", 0.882, 0.6884, 0.5121], ["O", 0.6559, 0.2435, 0.8249], ["O", 0.7281, 0.8225, 0.8075], ["O", 0.0722, 0.781, 0.8421], ["O", 0.9235, 0.8237, 0.6141], ["Ga", 0.3479, 0.3663, 0.9157], ["Ga", 0.9543, 0.7635, 0.6631], ["Ga", 0.7394, 0.3483, 0.8525], ["O", 0.3968, 0.4295, 0.4533], ["O", 0.9516, 0.423, 0.743], ["O", 0.5692, 0.2129, 0.7094], ["O", 0.5664, 0.5865, 0.6596], ["O", 0.3271, 0.8061, 0.7081], ["O", 0.7207, 0.9963, 0.6931], ["O", 0.7678, 0.274, 0.8999], ["O", 0.4598, 0.9001, 0.8861], ["O", 0.8454, 0.8169, 0.546], ["O", 0.0446, 0.708, 0.5412], ["Ga", 0.7423, 0.7127, 0.771], ["O", 0.5264, 0.0647, 0.6571], ["O", 0.8535, 0.0676, 0.5669], ["O", 0.282, 0.7246, 0.8214], ["Ga", 0.1956, 0.7244, 0.7103], ["Ga", 0.5781, 0.2096, 0.6424], ["O", 0.982, 0.6119, 0.669], ["Ga", 0.6329, 0.1145, 0.5], ["O", 0.0479, 0.4091, 0.6607], ["Ga", 0.1598, 0.8586, 0.8051], ["Ga", 0.7028, 0.0664, 0.584], ["O", 0.3108, 0.5575, 0.531], ["O", 0.8424, 0.6877, 0.8802], ["O", 0.4807, 0.9425, 0.7269], ["O", 0.328, 0.2269, 0.7455], ["O", 0.1989, 0.0285, 0.7145], ["Ga", 0.7498, 0.1686, 0.7851], ["O", 0.654, 0.772, 0.7286], ["O", 0.4668, 0.6682, 0.7483], ["Ga", 0.7213, 0.581, 0.6559], ["O", 0.6269, 0.3595, 0.6584], ["Ga", 0.3759, 0.1416, 0.9194], ["O", 0.0762, 0.2242, 0.7091], ["O", 0.4672, 0.7725, 0.9604], ["Ga", 0.3336, 0.2962, 0.626], ["O", 0.1005, 0.816, 0.6775], ["Zn", 0.83, 0.9444, 0.507], ["Ga", 0.3723, 0.9598, 0.8307], ["O", 0.8695, 0.4143, 0.8254], ["O", 0.2012, 0.1387, 0.5532], ["Ga", 0.934, 0.4296, 0.5278], ["Ga", 0.7617, 0.7988, 0.5975], ["Ga", 0.5829, 0.0542, 0.7119], ["Zn", 0.5559, 0.86, 0.4904], ["O", 0.7726, 0.7367, 0.6552], ["O", 0.0796, 0.43, 0.5415], ["O", 0.7763, 0.4994, 0.7], ["O", 0.2775, 0.2343, 0.8913], ["O", 0.4985, 0.7116, 0.4976], ["O", 0.7161, 0.0415, 0.9152], ["Ga", 0.6124, 0.9301, 0.8943], ["O", 0.9452, 0.1197, 0.9095], ["O", 0.8686, 0.935, 0.9637], ["Ga", 0.9987, 0.4457, 0.8588], ["O", 0.5567, 0.1374, 0.4554], ["Zn", 0.9007, 0.7789, 0.8372], ["O", 0.6791, 0.4879, 0.8625], ["O", 0.4574, 0.3958, 0.8802], ["O", 0.896, 0.6965, 0.7817], ["O", 0.049, 0.974, 0.5583], ["Zn", 0.8298, 0.3149, 0.6165], ["Ga", 0.9915, 0.024, 0.9499], ["O", 0.6742, 0.9596, 0.4991], ["Zn", 0.8229, 0.1086, 0.6705], ["Ga", 0.1548, 0.2931, 0.5432], ["O", 0.1278, 0.7662, 0.7577], ["Ga", 0.8229, 0.4552, 0.7741], ["O", 0.9138, 0.4647, 0.9051], ["O", 0.9712, 0.9774, 0.4839], ["O", 0.1415, 0.9966, 0.6232], ["O", 0.3098, 0.0123, 0.9379], ["O", 0.0144, 0.9342, 0.7875], ["Ga", 0.4341, 0.3033, 0.719], ["Ga", 0.9813, 0.083, 0.7953], ["O", 0.8965, 0.828, 0.7109], ["Ga", 0.4901, 0.7816, 0.708], ["O", 0.4884, 0.5748, 0.8155], ["O", 0.7764, 0.185, 0.4908], ["O", 0.3796, 0.3749, 0.6734], ["O", 0.6094, 0.1392, 0.5516], ["O", 0.9081, 0.4142, 0.4714], ["Ga", 0.1031, 0.9729, 0.6743], ["Ga", 0.5472, 0.5393, 0.7651], ["O", 0.631, 0.1632, 0.9781], ["O", 0.9288, 0.3134, 0.967], ["O", 0.5397, 0.4128, 0.7363], ["O", 0.8828, 0.9026, 0.8778], ["Ga", 0.5081, 0.6762, 0.6134], ["O", 0.7814, 0.4832, 0.6179], ["O", 0.7037, 0.5605, 0.7754], ["O", 0.389, 0.9976, 0.5947], ["Ga", 0.421, 0.7127, 0.7995], ["O", 0.1082, 0.6191, 0.9767], ["O", 0.7413, 0.7119, 0.4868], ["O", 0.2794, 0.9422, 0.7841], ["Ga", 0.9994, 0.8314, 0.5665], ["O", 0.1814, 0.6005, 0.6088], ["O", 0.2269, 0.963, 0.8548], ["Ga", 0.9306, 0.4788, 0.6907], ["O", 0.4236, 0.7562, 0.5776], ["O", 0.5122, 0.8035, 0.6529], ["Zn", 0.1693, 0.2098, 0.8502], ["O", 0.243, 0.3138, 0.4971], ["O", 0.4058, 0.2594, 0.9562], ["Ga", 0.8371, 0.0484, 0.8773], ["O", 0.4158, 0.1053, 0.8244], ["O", 0.51, 0.6507, 0.8981], ["Ga", 0.6186, 0.6085, 0.4967], ["Ga", 0.6214, 0.929, 0.799], ["Ga", 0.0898, 0.0673, 0.5148], ["O", 0.1608, 0.5426, 0.4664], ["O", 0.0174, 0.2067, 0.5212], ["O", 0.9831, 0.6583, 0.4711], ["Ga", 0.7862, 0.556, 0.8965], ["Ga", 0.6582, 0.1844, 0.9257], ["O", 0.6819, 0.8145, 0.9232], ["O", 0.987, 0.2146, 0.6159], ["O", 0.701, 0.5551, 0.9409], ["Ga", 0.7261, 0.5306, 0.5696], ["O", 0.1014, 0.5557, 0.8737], ["Ga", 0.4088, 0.7676, 0.9105], ["O", 0.4815, 0.8565, 0.8073], ["O", 0.7515, 0.3182, 0.7592], ["O", 0.6203, 0.5754, 0.4435], ["Ga", 0.3235, 0.9448, 0.7329], ["Ga", 0.2575, 0.0688, 0.5979], ["O", 0.1034, 0.9195, 0.9423], ["Ga", 0.4997, 0.4449, 0.6442], ["Ga", 0.5017, 0.9398, 0.6238], ["Ga", 0.548, 0.1439, 0.8442], ["O", 0.4789, 0.2863, 0.6106], ["O", 0.8577, 0.5615, 0.5417], ["O", 0.0386, 0.3005, 0.8719], ["Ga", 0.09, 0.2577, 0.6535], ["O", 0.8898, 0.1418, 0.7556], ["O", 0.6657, 0.6737, 0.5902], ["Zn", 0.0263, 0.5872, 0.9285], ["O", 0.6234, 0.6643, 0.9984], ["O", 0.255, 0.7606, 0.9034], ["O", 0.8336, 0.2742, 0.6859], ["Ga", 0.126, 0.6671, 0.498], ["O", 0.7262, 0.1708, 0.6256], ["O", 0.4273, 0.5332, 0.6065], ["Ga", 0.1887, 0.1688, 0.7436], ["O", 0.0804, 0.1206, 0.9813], ["O", 0.1523, 0.0854, 0.4632], ["O", 0.2303, 0.1912, 0.6411], ["O", 0.6209, 0.4999, 0.5331], ["Ga", 0.9786, 0.8062, 0.7559], ["O", 0.5241, 0.1563, 0.8984], ["O", 0.2715, 0.4767, 0.9385], ["Ga", 0.2122, 0.9185, 0.9055], ["Ga", 0.747, 0.8467, 0.6944], ["Ga", 0.934, 0.2675, 0.728], ["Ga", 0.524, 0.5243, 0.8663], ["Ga", 0.8456, 0.812, 0.9212], ["Ga", 0.18, 0.6844, 0.8608], ["Ga", 0.9945, 0.0581, 0.6041], ["Ga", 0.1291, 0.5491, 0.654], ["O", 0.6378, 0.0076, 0.8466], ["Ga", 0.8678, 0.1979, 0.5346], ["O", 0.6609, 0.9235, 0.6022], ["O", 0.8386, 0.3346, 0.5579], ["O", 0.6478, 0.0576, 0.7679], ["O", 0.2503, 0.3628, 0.5866], ["Ga", 0.6853, 0.3474, 0.7087], ["O", 0.8565, 0.1153, 0.8281], ["Ga", 0.283, 0.516, 0.5829]]}, "definitions": "The barrier for holes is the channel's valence edge less the insulator's, and that for electrons is the insulator's conduction edge less the channel's. By our own rule, the glass's valence edge passes over one filled level for every 20 anions, which in oxides usually puts it 0.2 to 0.7 eV under the highest, and with nitrogen can put it further. Its conduction edge passes over up to as many empty levels that are spread over fewer than ten atoms.", "run_times": ["r²SCAN and HSE06 on the channel's crystal in our DFT code (8 atoms): 279 s on 16 vCPUs (AMD EPYC).", "melt, quench and vibrations of the glass with PET-MAD, 6 runs (125 atoms): 3,439 to 6,053 s each on 4 vCPUs (AMD EPYC).", "r²SCAN relaxation of the glass in our DFT code, 6 runs (125 atoms): 181 to 2,548 s each on 16 vCPUs (AMD EPYC, Intel Xeon).", "levels of the glass in our DFT code, once with HSE06 and twice with dielectric-dependent PBE0, 6 runs (125 atoms): 420 to 865 s each on 16 vCPUs (AMD EPYC, Intel Xeon).", "melt and quench of the insulator on the channel with PET-MAD, 10 runs (274 atoms): 1,322 to 1,615 s each on 16 vCPUs (AMD EPYC).", "r²SCAN relaxation of the stack in our DFT code, 10 runs (274 atoms): 302 to 954 s each on 16 vCPUs (AMD EPYC, Intel Xeon)."]}